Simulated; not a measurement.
{"formula": "C8H14N4O6P2", "space_group": "P-1", "property": "Bader charges", "method": {"name": "r²SCAN+rVV10, with Bader's analysis of the density", "program": "our DFT code", "known_error": "In our tests on over 100 crystals, our DFT code's and VASP's mean charges of an element differed by 0.01 e in the median, and by about 0.3 e at most, in perchlorates, where our DFT code's match a calculation with all the electrons."}, "notes": ["Sites are numbered by element in the order of the structure's list, and are given only where an element's atoms differ by 0.05 e or more.", "A Bader charge is not an oxidation state: in a salt it's usually smaller, and in an alloy it also counts how the atoms share the space.", "Our own script averages the atoms' charges, and gives any maximum of the density on a bond between two like atoms of a non-metal or metalloid to those atoms.", "The remaining notes are on the crystal's structure and ground state.", "In a crystal of molecules, the gap in r²SCAN+rVV10 was typically 35 to 45% narrower than by G₀W₀ in our tests."], "structure": {"cell": {"a": 5.362, "b": 9.196, "c": 12.775, "alpha": 94.97, "beta": 97.03, "gamma": 98.75}, "sites": [["C", "2i", 0.0273, 0.2872, 0.2966], ["C", "2i", 0.0232, 0.7512, 0.5189], ["C", "2i", 0.0829, 0.6848, 0.6117], ["C", "2i", 0.1573, 0.1542, 0.4881], ["C", "2i", 0.2017, 0.1912, 0.3035], ["C", "2i", 0.2437, 0.0892, 0.8177], ["C", "2i", 0.2652, 0.1262, 0.3973], ["C", "2i", 0.3602, 0.2423, 0.8742], ["H", "2i", 0.0197, 0.6615, 0.7748], ["H", "2i", 0.0184, 0.3185, 0.8299], ["H", "2i", 0.0375, 0.2643, 0.9491], ["H", "2i", 0.1265, 0.0252, 0.8673], ["H", "2i", 0.1225, 0.1002, 0.7446], ["H", "2i", 0.1914, 0.7171, 0.3691], ["H", "2i", 0.2103, 0.1081, 0.5611], ["H", "2i", 0.207, 0.4308, 0.9291], ["H", "2i", 0.2927, 0.1657, 0.2345], ["H", "2i", 0.3016, 0.0255, 0.0432], ["H", "2i", 0.3174, 0.5119, 0.6336], ["H", "2i", 0.4048, 0.0522, 0.3974], ["H", "2i", 0.3941, 0.0283, 0.7983], ["H", "2i", 0.4204, 0.4459, 0.1166], ["P", "2i", 0.4519, 0.7737, -0.0026], ["P", "2i", 0.4654, 0.6511, 0.2185], ["O", "2i", 0.239, 0.8568, 0.0192], ["O", "2i", 0.2763, 0.7402, 0.2595], ["O", "2i", 0.3049, 0.509, 0.1499], ["O", "2i", 0.3471, 0.1369, 0.0631], ["O", "2i", 0.3287, 0.3861, 0.7023], ["O", "2i", 0.3758, 0.6225, 0.9367], ["N", "2i", 0.145, 0.3215, 0.8987], ["N", "2i", 0.1664, 0.696, 0.4485], ["N", "2i", 0.2512, 0.5941, 0.5868], ["N", "2i", 0.2999, 0.6014, 0.4894]], "relaxed_in": "r²SCAN+rVV10", "starting_structure": "a measured one from the Crystallography Open Database"}, "values": {"mean_charges_e": {"C": -0.01, "H": 0.33, "P": 3.65, "O": -1.51, "N": -0.69}, "charges_of_unlike_sites_e": {"C1": 0.02, "C2": 0.42, "C3": 0.41, "C4": 0.03, "C5": -0.02, "C6": -0.04, "C7": -0.02, "C8": -0.85, "H1": 0.14, "H2": 0.51, "H3": 0.51, "H4": 0.06, "H5": 0.03, "H6": 0.59, "H7": 0.08, "H8": 0.51, "H9": 0.11, "H10": 0.67, "H11": 0.6, "H12": 0.05, "H13": 0.05, "H14": 0.66, "O1": -1.53, "O2": -1.53, "O3": -1.47, "O4": -1.48, "O5": -1.53, "O6": -1.53, "N1": -1.15, "N2": -0.8, "N3": -0.8, "N4": 0.0}, "mean_basin_volumes_Å3": {"C": 10.3, "H": 4.4, "P": 3.4, "O": 17.7, "N": 12.3}}, "ground_state": {"method": "r²SCAN+rVV10", "program": "our DFT code", "energy_above_hull_meV_per_atom": 205, "magnetic_order": "none"}, "run_times": {"this_property": ["Our DFT code, r²SCAN+rVV10 single point with Bader charges (68 atoms, 80 k-points): 2.6 min on 16 vCPUs (Intel Xeon)."]}}